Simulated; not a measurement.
{"material": "amorphous SiO₂/largely crystalline HfO₂ with an oxide layer of 50% Al and 50% Ga", "family": "dipole layers between amorphous silica and largely crystalline hafnia", "design": {"dopant": "Ga", "codopant": "Al", "share": 50}, "added_cations_1e14_per_cm2": {"Al": 3.63, "Ga": 3.63}, "method": "Learned potentials made this structure. NEP89 quenched the two films, and PET-MAD relaxed them, and then, with every mass set to 25 u, melted the middle of the stack at 5000 K, held it at 3200 K for 4.5 ps, cooled it to 1400 K in 9 ps and then to 100 K, and relaxed it. r²SCAN at 500 eV (PAW, Γ point, dipole correction) then relaxed it for up to 12 steps, towards 0.12 eV/Å. Atoms tagged 0 stayed where the potentials put them, and those tagged 2 moved as one body. The undoped stacks' and crystalline oxides' values were calculated beforehand in the DFT code, with the same PAW files. A threshold shift is the vacuum step of a blank, which is the same stack with a layer of HfO₂, less this stack's.", "check_against_measurements": "This method missed its check: for six elements, differences between mean shifts were 0.32 V off, where 0.25 was allowed and predicting no change gives 0.44. That supports a large change's direction, and not its size. The other quantities are unchecked. Measured with Al alone, in other stacks: +40 mV for each 10¹⁴/cm² (Suarez-Segovia et al., IEEE Electron Device Letters), and +0.12 V for 0.56 nm of its oxide (Zheng et al., IEEE Transactions on Electron Devices, 2022). No measured shift was compared for Ga.", "limits": "There is no silicon channel, gate metal or fixed charge, and the layer was put at the interface by hand. The potentials have no explicit long-range electrostatics. PET-MAD's energies favour large dipoles more than r²SCAN's do, so it probably exaggerates differences between layers. The slab's free faces can set its gap. The melt's height is fixed by an assumed volume for each oxide, which the added thickness mostly repeats.", "note": "This is one small glass. Its step scatters from glass to glass by 0.6 to 1.2 V, depending on the layer, so only the mean of many is a prediction. A state's shares are as the DFT code divides it among the atoms, and another division would give other shares.", "zero_of_the_shifts": "The blank only adds HfO₂ to HfO₂, which should shift nothing, yet its vacuum step lies 0.26 ± 0.05 V from that of the stack with no layer, for an unknown cause. So the zero of these shifts is unsure by about that much, and those from the blank were mostly more negative than the measured ones.", "threshold_shift_of_all_cells_V": {"mean": 0.173, "standard_error": 0.076, "cells": 128, "mean_from_the_stack_with_no_layer": 0.437}, "r2SCAN": {"vacuum_step_hafnia_less_silica_eV": -1.477, "slab_gap_eV": 3.717, "highest_filled_state_shares": {"Si": 0.0, "O": 0.95, "Hf": 0.05, "Al": 0.0, "Ga": 0.0}, "lowest_empty_state_shares": {"Si": 0.01, "O": 0.47, "Hf": 0.41, "Al": 0.01, "Ga": 0.1}, "threshold_shift_V": -0.216, "largest_force_left_eV_per_angstrom": 0.108, "dopants": {"Al": {"effective_coordination_number": 4.18, "oxygen_bond_angstrom": 1.796, "share_of_its_oxygens_on_Si": 0.56, "share_of_its_oxygens_on_Hf": 0.5}, "Ga": {"effective_coordination_number": 4.35, "oxygen_bond_angstrom": 1.886, "share_of_its_oxygens_on_Si": 0.31, "share_of_its_oxygens_on_Hf": 0.62}}, "Si_O_Si_bridges": 41, "oxygens_on_one_Si": 15, "O_O_bonds": 0}, "structure_from_the_learned_potentials": {"cell_angstrom": [10.5, 10.5, 29.0], "elements": "Si O O O O O Si O O O O O Si Si O Si O O O Si O O O Si O Si Si Si O O Si Si O Si Si Si O O O Si Si O Si O O Si O O O O O Si O Si O O O O Si O Si O Si O O O O O O O O O O O O O O O Hf Hf O O O O O Hf Hf Hf Hf O O O O O O O Hf O Hf Hf O Hf O Hf Hf O O O O O Hf O O O O O O Hf O O O Hf O O Hf Hf O Hf O O Hf O Hf Hf O Hf O O O O O O Hf Hf Al O O O O Ga O O Al Ga Al O O Al O O Ga O O Ga", "tags": "11011111001111111000010010000111011000100000100000101010101000101110011111122212122121211121221121222221222111211212211212111112221221221112221111111111111111111111", "positions_angstrom": [[2.31, 0.292, 15.793], [0.583, 4.921, 13.233], [5.498, 1.942, 8.048], [6.341, 7.381, 12.222], [3.696, 8.416, 13.532], [6.633, 9.891, 11.738], [2.52, 6.761, 9.708], [3.064, 5.261, 13.154], [8.62, 5.064, 6.948], [3.021, 6.167, 8.254], [6.497, 0.717, 13.827], [9.473, 3.805, 11.061], [7.016, 8.437, 11.148], [9.727, 2.341, 11.717], [5.566, 4.835, 12.69], [1.4, 5.705, 12.066], [8.031, 5.503, 12.164], [2.45, 4.68, 6.045], [6.457, 4.384, 8.277], [3.416, 8.642, 6.509], [3.221, 0.674, 7.688], [8.353, 5.752, 9.503], [1.993, 8.897, 7.305], [6.089, 3.212, 7.225], [0.498, 2.148, 18.722], [8.752, 9.887, 7.57], [2.376, 6.126, 6.739], [6.188, 8.374, 8.06], [5.011, 3.895, 6.222], [3.655, 1.531, 10.117], [4.227, 4.114, 13.229], [6.916, 0.887, 12.239], [9.232, 0.253, 6.27], [9.022, 5.336, 10.929], [0.497, 5.227, 14.824], [0.744, 7.982, 7.831], [3.233, 3.182, 8.04], [9.786, 8.64, 7.742], [1.09, 7.552, 9.364], [7.53, 5.58, 8.064], [8.826, 3.444, 6.849], [0.48, 1.343, 7.888], [0.002, 1.269, 6.328], [3.533, 9.895, 5.478], [3.419, 7.825, 10.521], [3.462, 3.5, 6.441], [7.404, 2.807, 6.378], [4.726, 8.61, 7.442], [8.807, 0.345, 8.889], [3.287, 2.171, 5.534], [1.738, 7.219, 12.618], [3.953, 1.818, 8.589], [3.961, 0.049, 12.254], [2.821, 0.724, 6.081], [3.652, 2.811, 12.439], [9.991, 2.781, 5.921], [8.348, 1.503, 11.992], [9.069, 2.975, 8.391], [6.729, 5.958, 12.968], [6.768, 6.92, 7.642], [9.789, 1.638, 8.948], [0.836, 6.633, 6.901], [4.229, 1.548, 11.608], [7.237, 9.408, 7.396], [5.82, 1.832, 11.538], [10.419, 1.641, 10.425], [1.135, 1.207, 15.383], [3.229, 7.18, 5.828], [1.272, 0.677, 5.567], [10.365, 6.25, 11.313], [0.025, 2.292, 13.072], [6.302, 8.396, 9.683], [0.837, 5.296, 19.168], [9.69, 6.115, 15.345], [8.172, 0.33, 17.927], [9.936, 5.473, 23.472], [1.879, 5.479, 23.512], [7.447, 3.731, 21.704], [2.397, 8.998, 18.065], [0.731, 0.224, 23.092], [0.843, 7.836, 17.842], [9.973, 3.723, 21.515], [1.88, 8.973, 23.512], [7.083, 6.005, 14.538], [4.681, 5.485, 23.453], [10.25, 6.899, 19.416], [3.311, 8.978, 21.977], [7.444, 2.526, 17.84], [10.014, 3.865, 19.365], [9.145, 8.937, 19.653], [4.682, 1.984, 23.455], [3.279, 8.607, 19.795], [9.973, 7.225, 21.516], [4.722, 7.23, 21.495], [1.85, 9.229, 15.892], [8.69, 2.112, 19.796], [8.564, 5.481, 22.0], [6.796, 7.206, 16.862], [8.564, 1.981, 21.999], [0.731, 7.226, 23.094], [7.449, 7.233, 21.704], [5.972, 0.233, 23.087], [4.681, 8.982, 23.451], [4.699, 7.186, 19.304], [0.733, 3.725, 23.094], [2.193, 0.225, 21.694], [4.721, 3.728, 21.499], [3.986, 3.254, 17.225], [8.786, 9.112, 16.151], [3.578, 5.522, 19.963], [5.974, 3.732, 23.086], [4.105, 8.093, 17.46], [1.572, 6.45, 15.183], [7.121, 5.483, 23.516], [1.187, 10.318, 19.114], [2.196, 3.728, 21.697], [9.936, 8.981, 23.471], [10.446, 8.327, 11.989], [6.173, 3.004, 19.142], [1.883, 1.974, 23.511], [10.198, 8.57, 13.912], [5.974, 7.233, 23.084], [8.858, 5.501, 19.944], [6.652, 4.063, 16.487], [7.94, 5.621, 16.379], [7.836, 8.594, 18.075], [6.346, 8.293, 19.261], [3.312, 1.978, 21.98], [7.124, 1.984, 23.522], [7.445, 0.234, 21.705], [4.394, 3.803, 19.253], [7.121, 8.984, 23.517], [3.312, 5.48, 21.979], [9.763, 0.437, 19.371], [2.193, 7.228, 21.692], [8.563, 8.984, 21.998], [9.007, 6.94, 17.781], [2.834, 0.55, 17.362], [8.843, 4.004, 17.692], [4.72, 0.231, 21.498], [9.941, 1.975, 23.468], [9.972, 0.221, 21.512], [10.499, 8.031, 15.76], [7.599, 0.229, 15.573], [3.014, 6.813, 14.107], [2.179, 5.444, 10.657], [6.205, 1.369, 16.542], [5.029, 5.524, 18.064], [3.224, 2.177, 19.751], [4.863, 4.777, 16.346], [3.741, 0.643, 15.021], [4.511, 3.577, 14.764], [10.429, 2.281, 14.8], [4.612, 2.076, 15.934], [2.061, 1.378, 18.769], [0.394, 3.817, 15.528], [1.357, 9.571, 11.617], [2.938, 8.866, 11.887], [5.894, 9.237, 15.234], [8.868, 1.651, 15.387], [5.253, 7.734, 16.049], [4.345, 6.325, 15.294], [8.626, 8.391, 11.143], [4.811, 9.931, 13.893]]}, "structure_after_r2SCAN": {"cell_angstrom": [10.5, 10.5, 29.0], "elements": "Si O O O O O Si O O O O O Si Si O Si O O O Si O O O Si O Si Si Si O O Si Si O Si Si Si O O O Si Si O Si O O Si O O O O O Si O Si O O O O Si O Si O Si O O O O O O O O O O O O O O O Hf Hf O O O O O Hf Hf Hf Hf O O O O O O O Hf O Hf Hf O Hf O Hf Hf O O O O O Hf O O O O O O Hf O O O Hf O O Hf Hf O Hf O O Hf O Hf Hf O Hf O O O O O O Hf Hf Al O O O O Ga O O Al Ga Al O O Al O O Ga O O Ga", "tags": "11011111001111111000010010000111011000100000100000101010101000101110011111122212122121211121221121222221222111211212211212111112221221221112221111111111111111111111", "positions_angstrom": [[1.914, 0.573, 15.736], [0.336, 5.12, 13.234], [5.498, 1.942, 8.048], [6.198, 7.591, 12.209], [3.441, 8.624, 13.509], [6.484, 10.099, 11.534], [2.478, 6.778, 9.706], [2.777, 5.447, 13.122], [8.62, 5.064, 6.948], [3.021, 6.167, 8.254], [6.267, 0.815, 13.726], [9.372, 3.925, 11.054], [6.887, 8.597, 11.108], [9.577, 2.459, 11.701], [5.278, 5.066, 12.558], [1.222, 5.839, 12.062], [7.795, 5.596, 12.074], [2.45, 4.68, 6.045], [6.457, 4.384, 8.277], [3.416, 8.642, 6.509], [3.221, 0.674, 7.688], [8.318, 5.83, 9.474], [1.993, 8.897, 7.305], [6.089, 3.212, 7.225], [-0.02, 2.466, 18.641], [8.752, 9.887, 7.57], [2.376, 6.126, 6.739], [6.188, 8.374, 8.06], [5.011, 3.895, 6.222], [3.551, 1.566, 10.091], [3.967, 4.325, 13.136], [6.732, 1.046, 12.16], [9.232, 0.253, 6.27], [8.893, 5.441, 10.928], [0.179, 5.493, 14.804], [0.744, 7.982, 7.831], [3.233, 3.182, 8.04], [9.786, 8.64, 7.742], [1.06, 7.568, 9.359], [7.53, 5.58, 8.064], [8.826, 3.444, 6.849], [0.48, 1.343, 7.888], [0.002, 1.269, 6.328], [3.533, 9.895, 5.478], [3.341, 7.864, 10.539], [3.462, 3.5, 6.441], [7.404, 2.807, 6.378], [4.726, 8.61, 7.442], [8.807, 0.345, 8.889], [3.287, 2.171, 5.534], [1.537, 7.385, 12.566], [3.953, 1.818, 8.589], [3.782, 0.241, 12.244], [2.821, 0.724, 6.081], [3.426, 3.017, 12.332], [9.991, 2.781, 5.921], [8.171, 1.659, 11.939], [9.069, 2.975, 8.391], [6.502, 6.116, 12.863], [6.768, 6.92, 7.642], [9.789, 1.638, 8.948], [0.836, 6.633, 6.901], [4.058, 1.727, 11.588], [7.237, 9.408, 7.396], [5.641, 2.052, 11.535], [10.326, 1.727, 10.46], [0.698, 1.487, 15.478], [3.229, 7.18, 5.828], [1.272, 0.677, 5.567], [10.202, 6.387, 11.294], [-0.188, 2.444, 13.092], [6.19, 8.414, 9.663], [0.324, 5.618, 19.081], [9.361, 6.388, 15.275], [7.694, 0.607, 17.791], [9.368, 5.814, 23.353], [1.311, 5.82, 23.392], [6.879, 4.072, 21.584], [1.934, 9.312, 17.982], [0.163, 0.565, 22.973], [0.394, 8.144, 17.76], [9.406, 4.064, 21.396], [1.312, 9.314, 23.392], [6.815, 6.135, 14.432], [4.113, 5.826, 23.334], [9.756, 7.228, 19.32], [2.744, 9.319, 21.858], [6.938, 2.855, 17.777], [9.516, 4.192, 19.274], [8.624, 9.254, 19.535], [4.114, 2.326, 23.336], [2.782, 8.944, 19.707], [9.405, 7.566, 21.396], [4.154, 7.571, 21.376], [1.47, 9.511, 15.801], [8.158, 2.428, 19.672], [7.996, 5.822, 21.88], [6.382, 7.439, 16.735], [7.996, 2.322, 21.88], [0.164, 7.567, 22.975], [6.882, 7.574, 21.585], [5.404, 0.574, 22.968], [4.113, 9.323, 23.332], [4.2, 7.488, 19.217], [0.165, 4.066, 22.975], [1.625, 0.566, 21.574], [4.153, 4.069, 21.38], [3.496, 3.571, 17.109], [8.423, 9.409, 16.016], [3.022, 5.851, 19.844], [5.406, 4.073, 22.967], [3.61, 8.348, 17.382], [1.262, 6.699, 15.147], [6.553, 5.824, 23.397], [0.665, 10.638, 18.966], [1.628, 4.069, 21.578], [9.369, 9.322, 23.352], [10.31, 8.495, 11.906], [5.634, 3.303, 19.052], [1.315, 2.315, 23.392], [9.971, 8.794, 13.8], [5.406, 7.574, 22.965], [8.335, 5.841, 19.819], [6.211, 4.382, 16.457], [7.573, 5.877, 16.29], [7.355, 8.874, 17.934], [5.869, 8.563, 19.117], [2.745, 2.319, 21.86], [6.556, 2.325, 23.402], [6.878, 0.575, 21.586], [3.863, 4.128, 19.16], [6.553, 9.325, 23.398], [2.744, 5.821, 21.86], [9.252, 0.753, 19.257], [1.625, 7.569, 21.573], [7.996, 9.325, 21.879], [8.579, 7.258, 17.656], [2.438, 0.841, 17.305], [8.392, 4.295, 17.59], [4.152, 0.572, 21.379], [9.373, 2.316, 23.349], [9.404, 0.562, 21.393], [10.119, 8.305, 15.68], [7.247, 0.548, 15.546], [2.692, 7.041, 14.061], [2.027, 5.513, 10.672], [5.78, 1.705, 16.434], [4.57, 5.826, 18.009], [2.666, 2.519, 19.638], [4.454, 5.062, 16.289], [3.318, 0.941, 14.934], [4.226, 3.822, 14.669], [10.063, 2.575, 14.8], [4.173, 2.372, 15.871], [1.54, 1.692, 18.632], [0.032, 4.098, 15.538], [1.237, 9.71, 11.492], [2.796, 9.0, 11.806], [5.465, 9.571, 15.353], [8.467, 1.998, 15.308], [4.812, 8.008, 16.03], [4.009, 6.572, 15.225], [8.486, 8.525, 11.092], [4.474, 10.183, 13.922]]}, "run_times": ["melt and quench of 2 cells with the learned potential PET-MAD, 64 runs (164 atoms): 2,013 to 5,082 s each on 4 vCPUs (AMD EPYC, Intel Xeon).", "r²SCAN relaxation, 128 runs (164 atoms): 107 to 628 s each on 16 vCPUs (AMD EPYC, Intel Xeon).", "HSE06 single point, 4 runs (164 atoms): 346 to 918 s each on 16 vCPUs (AMD EPYC, Intel Xeon)."]}